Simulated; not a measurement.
{"series": "Interstitials in the middle of the oxide, in a stack of amorphous Al₂O₃ between Mo(110) electrodes with 6.2 more O per nm², by the element", "what_changes": "the element", "about": "These values are gathered from the members' own records, and the series may have further members that aren't given here. A pair of members is compared in the methods that have both. The methods disagree on it if two put it in opposite orders, each by more than any stated margin, and it's otherwise too close to tell if one is within that margin. Signs are counted likewise. A percentage is null where the mean size is within the margin. Agreement between methods doesn't show that they're right.", "quantities": [{"quantity": "the formation energy at the electrode's Fermi level, with atoms from their elements, in eV", "methods_and_checks": ["Plane-wave PAW DFT, with waves that fade out about a cutoff of 510 eV and end at 561, a shifted 2×2×1 k-mesh and 0.2 eV of Gaussian smearing, extrapolated to none. The meta-GGA r²SCAN relaxed all the atoms, and so did the screened hybrid HSE06 for a defect that was put over 3.5 Å into the oxide. The other values, with the meta-GGA LAK's and the GGA PBEsol's, are single points on r²SCAN's structures. Each functional's last run had a search for lower electronic states, and a free spin unless a note says otherwise. A hybrid gives the oxide the widest gap of these, and is the least suited to the metal. Against 10 measured barriers for electrons, in stacks with stoichiometric interfaces, HSE06 was 1.34 eV off on average (42% of their size), mostly too low. That failed our check, as it did no better between like cases than predicting no change. Against 8 measured barriers for electrons, in stacks with oxidised interfaces, HSE06 was 0.80 eV off on average (25% of their size), mostly too low. That failed our check, as it did no better between like cases than predicting no change. A defect's shift of the barrier had the measured sign in 9 of 9 cases in HSE06, as a median over sites, though 7 of those medians were under 0.1 eV. No formation energy or size of a shift was checked. The cell is neutral, so any charge on the defect comes from the electrodes, whose Fermi level sets it. Every value is for this cell's 8.9 × 10¹³ defects per cm², with no correction to a lone defect. Inside the oxide that density favours smaller charges, lowers a positive defect's levels and raises a negative one's. No value has vibrations or temperature. "], "members": [{"member": "H, 6.8 Å from the electrode's outer plane at interface 1, in the amorphous Al₂O₃", "note": "Its charge state is −1 in HSE06, LAK and r²SCAN. By a continuum model that is good to about a factor of two, with a charge of −1 its periodic copies raise the formation energy by roughly 0.1 eV, against a lone defect's between the same electrodes.", "HSE06": 0.61, "LAK": 0.4, "r²SCAN": 0.48}, {"member": "N, 6.8 Å from the electrode's outer plane at interface 1, in the amorphous Al₂O₃", "note": "Its charge state is −3 in HSE06. In HSE06 and r²SCAN the bonding also changed over 5 Å from the defect (5 bonds), which is particular to this model, and the bands' shifts include that dipole. In HSE06 charge −2 is only 0.07 eV higher. In LAK charge −2 is as low, within 0.01 eV. By a continuum model that is good to about a factor of two, with a charge of −3 its periodic copies raise the formation energy by roughly 0.9 eV, against a lone defect's between the same electrodes.", "HSE06": 2.19, "LAK": 2.07, "r²SCAN": 1.85}, {"member": "O, 6.2 Å from the electrode's outer plane at interface 1, in the amorphous Al₂O₃", "note": "Its charge state is −2 in HSE06, LAK and r²SCAN. In HSE06 and r²SCAN the bonding also changed over 5 Å from the defect (Al186–O190), which is particular to this model, and the bands' shifts include that dipole. By a continuum model that is good to about a factor of two, with a charge of −2 its periodic copies raise the formation energy by roughly 0.3 eV, against a lone defect's between the same electrodes.", "HSE06": -3.22, "LAK": -3.69, "r²SCAN": -3.65}], "agreement": {"margin": 0.05, "all methods": {"on_each_member's_sign": {"agree": 3, "disagree": 0}, "on_each_pair's_order": {"agree": 3, "disagree": 0}}, "LAK against HSE06": {"on_each_member's_sign": {"agree": 3, "disagree": 0}, "on_each_pair's_order": {"agree": 3, "disagree": 0}, "mean_difference": -0.267, "mean_absolute_difference_as_percent_of_the_mean_size": 13.3, "mean_absolute_difference_in_changes_between_members_as_percent_of_their_mean_size": 6.5}, "r²SCAN against HSE06": {"on_each_member's_sign": {"agree": 3, "disagree": 0}, "on_each_pair's_order": {"agree": 3, "disagree": 0}, "mean_difference": -0.3, "mean_absolute_difference_as_percent_of_the_mean_size": 15.0, "mean_absolute_difference_in_changes_between_members_as_percent_of_their_mean_size": 5.5}}}]}